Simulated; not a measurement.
{"formula": "C13H22O2", "space_group": "Cc", "property": "band gap", "method": {"name": "HSE06, without phonons or spin–orbit coupling, but for the values that name the coupling", "program": "dft", "known_error": "In our tests on crystals of molecules or rare-gas atoms, HSE06's gap was 2 to 4.6 eV narrower than our G₀W₀'s and 3.8 narrower than one measured band gap, though 0.3 above one edge of absorption."}, "notes": ["Coordinates of k are in the reciprocal axes of the conventional cell."], "values": {"band_gap_eV": 4.96, "gap_type": "direct", "valence_top_at": "zone-boundary point k = (1, 0, 0)", "conduction_bottom_at": "zone-boundary point k = (1, 0, 0)", "least_direct_gap_eV": 4.96, "band_gap_with_spin_orbit_eV": 4.96}, "structure": {"cell": {"a": 13.855, "b": 10.389, "c": 8.937, "beta": 116.56}, "sites": [["C", "4a", 0, 0.0894, 0], ["C", "4a", -0.0014, 0.1469, 0.1486], ["C", "4a", 0.0831, 0.3306, 0.8449], ["C", "4a", 0.2522, 0.3996, 0.6095], ["C", "4a", 0.2613, 0.16, 0.6188], ["C", "4a", 0.265, 0.2805, 0.3755], ["C", "4a", 0.2909, 0.1584, 0.305], ["C", "4a", 0.3019, 0.2805, 0.5654], ["C", "4a", 0.4104, 0.131, 0.361], ["C", "4a", 0.4094, 0.2252, 0.0999], ["C", "4a", 0.4213, 0.2956, 0.6753], ["C", "4a", 0.468, 0.2225, 0.2916], ["C", "4a", 0.4857, 0.3592, 0.3543], ["H", "4a", 0.0245, -0.0117, 0.0172], ["H", "4a", 0.075, 0.1337, 0.2601], ["H", "4a", 0.0969, 0.4437, 0.6786], ["H", "4a", 0.124, 0.3384, 0.9817], ["H", "4a", 0.1287, 0.2631, 0.8064], ["H", "4a", 0.1098, 0.4381, 0.4279], ["H", "4a", 0.1738, 0.1515, 0.5472], ["H", "4a", 0.1773, 0.2931, 0.3152], ["H", "4a", 0.2485, 0.1627, 0.1682], ["H", "4a", 0.2557, 0.0751, 0.3378], ["H", "4a", 0.2807, 0.1653, 0.7515], ["H", "4a", 0.2784, 0.4869, 0.5688], ["H", "4a", 0.2824, 0.4049, 0.7456], ["H", "4a", 0.2984, 0.0727, 0.6004], ["H", "4a", 0.2978, 0.365, 0.3419], ["H", "4a", 0.3317, 0.2743, 0.054], ["H", "4a", 0.3957, 0.1274, 0.0492], ["H", "4a", 0.4179, 0.0345, 0.318], ["H", "4a", 0.4458, 0.264, 0.8034], ["H", "4a", 0.4542, 0.1286, 0.4974], ["H", "4a", 0.4583, 0.2762, 0.051], ["H", "4a", 0.4965, 0.4256, 0.2689], ["O", "4a", 0.0827, 0.4543, 0.7768], ["O", "4a", 0.1375, 0.3949, 0.5376]], "relaxed_in": "r²SCAN+rVV10", "starting_structure": "a measured one from the Crystallography Open Database"}, "ground_state": {"method": "r²SCAN+rVV10", "program": "dft", "energy_above_hull_meV_per_atom": 139, "band_gap_eV": 4.02, "magnetic_order": "none"}, "notes_on_the_results": {"notes": ["Spin–orbit coupling doesn't change the gap in r²SCAN on this structure, and so is taken not to change HSE06's.", "The remaining notes are on the crystal's structure and ground state.", "Its volume ends 6% smaller than in the measured structure from which it began. The calculation leaves out thermal and zero-point expansion."]}, "run_times": {"this_property": ["HSE06 single point with band energies (74 atoms, 12 k-points, bands at 3 k-points): 44 s on 16 vCPUs (AMD EPYC).", "r²SCAN single point, 2 runs (74 atoms): 6 s (18 k-points) and 34 s (72 k-points) on 16 vCPUs.", "r²SCAN single point with band energies, 3 runs (74 atoms, 18 k-points): from 17 s (bands at 27 k-points) to 28 s (bands at 68 k-points) on 16 vCPUs (AMD EPYC), summing to 68 s.", "r²SCAN+SOC single point with band energies (74 atoms, 18 k-points, with a search for the band edges over many further k-points): 2.0 min on 16 vCPUs (Intel Xeon).", "Together these used 73 vCPU-minutes.", "Of these, the runs added for a study of the band edges with spin–orbit coupling (methods run: r²SCAN, r²SCAN+SOC) used 62 vCPU-minutes.", "A calculation may also rest on runs that weren't added for it."]}}